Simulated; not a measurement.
{"material": "amorphous Ta₃₆Ti₂₈Si₂₃Nb₁₃ oxide", "family": "optical oxide films and glasses", "design": {"base": "Ta", "second": "Ti", "second_percent": 28, "third": "Nb", "third_percent": 13, "fourth": "Si", "fourth_percent": 23}, "nominal_atomic_percent": {"Nb": 4.01, "O": 69.18, "Si": 7.09, "Ta": 11.09, "Ti": 8.63}, "method": "One cell of this glass, which learned potentials quenched from the melt and DFT then relaxed. One cell's values scatter about the glass's. Springs kept the hot anions from pairing. So fast a quench leaves more disorder than a real glass has, and the composition may really crystallise or unmix. VASP then calculated the cells in r²SCAN+rVV10 at one k-point, without spin. A cell counts as relaxed if no force is over 0.15 eV/Å. A learned potential proposes how the ions follow a strain or a field, and directions in which it slides are pinned. That can leave one cell's modulus a fifth too high. The moduli are Voigt's averages, an upper bound. Neighbours are counted within 1.32 times the cation's usual distance to its three nearest anions, and their means are over the cations. The mean bond length averages each kind of bond's median. The formation energy is from the elements' crystals and molecules, whose runs had their own cutoff and k-meshes, with no correction. The electrons' responses are plain r²SCAN's. The spectrum is of independent electrons on a finer mesh, with the empty bands raised by HSE06's shift. Tauc's line is fitted where α is 30,000 to 200,000 per cm, and no gap is given where it ends well below the cells' lowest transitions. The index is at 633 nm, from ε∞ in a finite field, with that spectrum's dispersion.", "check_against_measurements": {"summary": "Against measurements on dense films and bulk glasses of oxides and oxynitrides, this method's mean error, and its root-mean-square error in a change, were: density 1% low and 5% (45 cases); Young's modulus 18% low and 21% (29 cases); index 1% high and 3% (34 cases); dielectric constant κ 3% low and 37% (76 cases); Tauc gap 13% low and 23% (31 cases, and 1 with no value). Over amorphous materials of all sorts, they were 1% high and 2% for 50 bond lengths, and 1% high and 13% for 53 coordination numbers. No formation energy or thermal conductivity was compared.", "properties": {"density": {"bar": "met", "least_change_taken_as_resolved": "12%"}, "Young's modulus": {"bar": "missed, with an error in a change of 21% (23% among films), against a bar of 11% and 64% for predicting no change", "least_change_taken_as_resolved": "26%"}, "refractive index": {"bar": "missed, with an error in a change of 4.1% among films, against a bar of 3.5% and 19% for predicting no change", "least_change_taken_as_resolved": "7%"}, "dielectric constant κ": {"bar": "missed, with an error in a change of 37% (45% among films), against a bar of 15% and 90% for predicting no change", "least_change_taken_as_resolved": "57%"}, "Tauc gap": {"bar": "missed, with an error in a change of 23%, against a bar of 9% and 39% for predicting no change", "least_change_taken_as_resolved": "26%"}, "mean bond length": {"bar": "missed, with an error in a change of 2.7% among films, against a bar of 2% and 22% for predicting no change", "least_change_taken_as_resolved": "4%"}, "mean coordination number": {"bar": "missed, with an error in a change of 13% (15% among films), against a bar of 10% and 69% for predicting no change", "least_change_taken_as_resolved": "17%"}}}, "atoms_in_the_cell": {"Nb": 4, "O": 70, "Si": 7, "Ta": 12, "Ti": 8}, "density_g_per_cm3": 4.955, "youngs_modulus_gpa": 99.47, "mean_coordination": 5.29, "mean_bond_length_angstrom": 1.895, "formation_energy_ev_per_atom": -3.067, "static_dielectric_constant": 15.159, "refractive_index": 1.995, "tauc_gap_ev": 4.547, "bulk_modulus_gpa": 68.145, "shear_modulus_gpa": 39.575, "electronic_dielectric_constant": 3.814, "hse06_gap_between_levels_at_gamma_ev": 4.54, "failures": [], "structure_from_the_learned_potential": {"cubic_cell_side_angstrom": 11.251, "positions_angstrom": {"Nb": [[2.342, 0.377, 9.832], [5.324, 9.047, 2.841], [5.554, 7.072, 5.984], [2.831, 9.608, 6.827]], "O": [[1.67, 5.063, 8.903], [4.15, 8.199, 1.717], [3.309, 9.964, 8.701], [2.955, 5.651, 5.239], [9.252, 4.442, 6.088], [7.368, 5.936, 2.022], [9.166, 7.095, 5.119], [8.776, 3.028, 8.203], [3.715, 7.269, 10.093], [7.1, 7.945, 6.585], [6.997, 8.456, 3.601], [3.512, 11.195, 6.067], [9.348, 5.182, 3.548], [4.169, 0.562, 10.471], [0.659, 7.712, 9.185], [9.348, 0.763, 9.131], [9.239, 1.582, 0.26], [8.13, 5.62, 8.178], [10.411, 1.243, 6.873], [7.481, 8.038, 11.183], [6.267, 9.887, 1.422], [4.795, 4.157, 9.126], [4.911, 5.691, 7.041], [11.137, 10.836, 4.645], [4.544, 7.709, 4.463], [2.926, 3.972, 3.305], [2.419, 6.657, 2.732], [6.636, 6.009, 4.789], [5.035, 2.008, 8.003], [9.466, 9.58, 6.615], [2.457, 9.152, 4.918], [0.739, 4.819, 6.414], [6.782, 3.778, 6.791], [4.763, 5.785, 0.621], [5.614, 4.061, 2.839], [2.151, 7.495, 6.852], [2.869, 2.564, 10.011], [1.449, 9.993, 10.365], [6.767, 5.256, 10.58], [4.343, 1.746, 3.345], [5.307, 3.104, 0.333], [8.851, 8.023, 8.8], [1.567, 7.694, 0.435], [11.235, 5.878, 1.762], [6.023, 7.15, 9.128], [10.594, 8.635, 0.08], [9.325, 7.414, 2.248], [10.495, 6.659, 7.055], [1.378, 2.483, 1.79], [8.027, 10.597, 10.868], [9.292, 5.941, 11.018], [4.418, 3.488, 5.227], [5.693, 9.6, 10.095], [10.791, 0.287, 2.184], [6.882, 1.555, 10.057], [1.016, 10.03, 7.145], [8.025, 3.765, 1.169], [2.318, 5.025, 0.751], [0.516, 6.96, 4.651], [4.621, 10.481, 3.701], [11.249, 2.815, 8.849], [0.4, 9.05, 2.752], [2.133, 1.984, 4.919], [4.529, 8.491, 7.15], [1.892, 1.085, 8.261], [10.604, 3.64, 1.369], [1.961, 11.141, 3.03], [0.774, 1.09, 10.858], [2.831, 3.478, 7.128], [0.575, 4.334, 4.06]], "Si": [[6.881, 9.534, 11.211], [0.432, 10.593, 3.158], [4.424, 3.348, 3.573], [9.993, 1.974, 8.259], [0.77, 8.57, 10.553], [8.317, 0.851, 10.386], [8.241, 4.257, 7.332]], "Ta": [[3.207, 0.536, 4.256], [5.053, 2.164, 9.993], [2.353, 7.285, 4.496], [4.944, 3.679, 7.145], [7.925, 6.826, 3.646], [0.974, 6.45, 7.838], [9.268, 5.16, 1.527], [1.257, 4.335, 2.09], [7.97, 6.718, 9.873], [11.0, 1.704, 0.978], [10.495, 5.543, 5.166], [2.151, 3.916, 5.294]], "Ti": [[1.794, 3.178, 8.714], [8.91, 7.917, 6.991], [10.984, 7.774, 1.649], [3.134, 6.76, 0.937], [5.064, 5.797, 10.028], [10.786, 10.778, 6.392], [4.63, 8.559, 9.115], [6.312, 4.435, 1.163]]}}, "structure_relaxed_by_dft": {"cubic_cell_side_angstrom": 11.244, "positions_angstrom": {"Nb": [[2.349, 0.359, 9.82], [5.279, 9.044, 2.854], [5.535, 7.059, 5.987], [2.797, 9.597, 6.814]], "O": [[1.685, 5.058, 8.91], [4.041, 8.199, 1.783], [3.309, 9.951, 8.697], [2.956, 5.673, 5.251], [9.265, 4.414, 6.084], [7.368, 5.932, 2.001], [9.145, 7.075, 5.11], [8.767, 3.013, 8.206], [3.717, 7.279, 10.071], [7.091, 7.903, 6.582], [6.948, 8.431, 3.6], [3.468, 11.196, 6.071], [9.342, 5.178, 3.533], [4.173, 0.542, 10.489], [0.623, 7.685, 9.184], [9.344, 0.744, 9.136], [9.272, 1.605, 0.259], [8.135, 5.598, 8.174], [10.414, 1.251, 6.872], [7.482, 8.03, 11.163], [6.202, 9.833, 1.401], [4.809, 4.148, 9.128], [4.908, 5.683, 7.069], [11.193, 10.842, 4.655], [4.515, 7.699, 4.458], [2.94, 3.99, 3.308], [2.366, 6.536, 2.708], [6.607, 5.989, 4.786], [5.05, 1.997, 8.015], [9.443, 9.584, 6.565], [2.443, 9.144, 4.907], [0.75, 4.823, 6.417], [6.776, 3.775, 6.77], [4.769, 5.82, 0.616], [5.628, 4.08, 2.847], [2.145, 7.503, 6.857], [2.893, 2.557, 9.986], [1.418, 9.983, 10.324], [6.762, 5.252, 10.576], [4.364, 1.758, 3.349], [5.279, 3.126, 0.339], [8.854, 8.017, 8.779], [1.559, 7.702, 0.424], [11.218, 5.902, 1.754], [6.033, 7.141, 9.116], [10.566, 8.643, 0.086], [9.306, 7.436, 2.272], [10.489, 6.66, 7.029], [1.395, 2.501, 1.829], [8.032, 10.605, 10.927], [9.289, 5.939, 11.007], [4.402, 3.505, 5.23], [5.726, 9.61, 10.046], [10.803, 0.28, 2.183], [6.893, 1.558, 10.087], [0.982, 10.001, 7.168], [8.021, 3.752, 1.152], [2.304, 5.023, 0.688], [0.517, 6.953, 4.645], [4.647, 10.492, 3.739], [11.242, 2.806, 8.867], [0.435, 9.04, 2.757], [2.124, 2.0, 4.909], [4.521, 8.494, 7.13], [1.889, 1.072, 8.255], [10.632, 3.669, 1.364], [1.995, 11.132, 3.003], [0.831, 1.106, 10.872], [2.842, 3.485, 7.13], [0.579, 4.341, 4.06]], "Si": [[6.881, 9.528, 11.201], [0.463, 10.592, 3.156], [4.436, 3.362, 3.577], [9.988, 1.962, 8.269], [0.742, 8.564, 10.537], [8.333, 0.854, 10.411], [8.237, 4.236, 7.32]], "Ta": [[3.218, 0.547, 4.249], [5.058, 2.148, 9.997], [2.357, 7.275, 4.453], [4.94, 3.679, 7.156], [7.899, 6.81, 3.638], [0.976, 6.433, 7.831], [9.271, 5.154, 1.516], [1.275, 4.377, 2.087], [7.962, 6.71, 9.849], [11.031, 1.717, 0.994], [10.49, 5.536, 5.159], [2.156, 3.913, 5.29]], "Ti": [[1.795, 3.181, 8.718], [8.913, 7.92, 6.969], [10.955, 7.787, 1.654], [3.115, 6.753, 0.918], [5.056, 5.8, 10.016], [10.778, 10.779, 6.389], [4.637, 8.568, 9.09], [6.316, 4.429, 1.154]]}}, "run_times": ["melt and quench on the learned potential PET-MAD-S 1.6 (with VASP's single points, to correct its pressure), 6 runs (97 to 104 atoms): 8,253 to 11,257 s each on 4 vCPUs (AMD EPYC).", "r²SCAN+rVV10 relaxation in VASP, 6 runs (97 to 104 atoms): 413 to 1,963 s each on 16 vCPUs (AMD EPYC, Intel Xeon).", "r²SCAN response to a field in VASP, 4 runs (97 to 104 atoms): 1,319 to 2,262 s each on 16 vCPUs (AMD EPYC, Intel Xeon).", "r²SCAN+rVV10 force constants in VASP, 4 runs (97 to 104 atoms): 699 to 1,674 s each on 16 vCPUs (AMD EPYC, Intel Xeon).", "r²SCAN+rVV10 elastic constants in VASP, with no result: 1,406 s on 16 vCPUs (AMD EPYC).", "HSE06 levels in VASP, 4 runs (97 to 104 atoms): 255 to 430 s each on 16 vCPUs (AMD EPYC).", "r²SCAN optical spectrum in VASP, 4 runs (97 to 104 atoms): 491 to 921 s each on 16 vCPUs (AMD EPYC, Intel Xeon).", "r²SCAN+rVV10 elastic constants in VASP, 5 runs (97 to 101 atoms): 1,090 to 1,657 s each on 16 vCPUs (AMD EPYC, Intel Xeon).", "r²SCAN response to a field in VASP (again, by damped steps, as the Born charges had missed their sum rule) (101 atoms): 5,255 s on 16 vCPUs (AMD EPYC)."]}